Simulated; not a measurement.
{"formula": "W3MoTe6Se2", "space_group": "P-6m2", "property": "electric field gradients and quadrupole couplings", "method": {"name": "r²SCAN+rVV10", "program": "dft", "known_error": "In our tests on 74 crystals, 83 quadrupole couplings of various elements lay typically 10% from the measured ones, and within 25% four times in five, though small ones can be far off."}, "notes": ["The gradients are for atoms at rest. Vzz is the tensor's principal value of largest size. A coupling is the size of eQVzz/h, for the isotope's tabulated quadrupole moment Q (Stone, IAEA, INDC(NDS)-0833, 2021). A site's number counts its element's sites in the structure's order.", "Spin–orbit coupling is left out, which can move the gradients at and beside W and Te. In our tests it moved some heavy elements' by next to nothing, and Bi's in Bi₂Se₃ by over half.", "We haven't compared a gradient at W1 and W2 with measurement, so the known error doesn't cover it.", "The remaining notes are on the crystal's structure and ground state.", "With spin–orbit coupling a gap in r²SCAN+rVV10 is usually too narrow, so it needn't be nearer the real one than the gap without."], "caution": "The crystal's structure or ground state is in some doubt; see the notes after the results.", "structure": {"cell": {"a": 3.478, "c": 27.865}, "sites": [["W", "1a", 0, 0, 0], ["W", "2h", "1/3", "2/3", 0.2572], ["Mo", "1b", 0, 0, 0.5], ["Te", "2g", 0, 0, 0.1918], ["Te", "2g", 0, 0, 0.3227], ["Te", "2h", "1/3", "2/3", 0.0654], ["Se", "2h", "1/3", "2/3", 0.4424]], "relaxed_in": "r²SCAN+rVV10", "starting_structure": "a calculated one from the Alexandria database"}, "values": {"sites": {"W1": {"Vzz_1e21_V_per_m2": -17.4, "asymmetry": 0.0}, "W2": {"Vzz_1e21_V_per_m2": -17.4, "asymmetry": 0.0}, "Mo": {"Vzz_1e21_V_per_m2": -9.21, "asymmetry": 0.0, "Vzz_axis": "along c", "isotope": "95Mo", "quadrupole_coupling_size_MHz": 4.9, "highest_NQR_line_MHz": 1.47}, "Te1": {"Vzz_1e21_V_per_m2": -15.9, "asymmetry": 0.0}, "Te2": {"Vzz_1e21_V_per_m2": -16.1, "asymmetry": 0.0}, "Te3": {"Vzz_1e21_V_per_m2": -16.0, "asymmetry": 0.0}, "Se": {"Vzz_1e21_V_per_m2": -11.4, "asymmetry": 0.0}}}, "ground_state": {"method": "r²SCAN+rVV10", "program": "dft", "energy_above_hull_meV_per_atom": 59, "magnetic_order": "none"}, "notes_on_the_results": {"notes": ["By Löwdin's projections, Mo's d orbitals hold 5.17 electrons, and dxy + dx²−y² − (dxz + dyz)/2 − dz² is −0.05, with z along the axis of Vzz. These counts move charge from anions to cations, so they compare only between sites with like neighbours, and to about 0.03 electron. A positive imbalance makes Vzz more positive, but uneven p orbitals, which aren't counted, often outweigh it.", "The remaining notes are on the crystal's structure and ground state.", "In r²SCAN+rVV10, a gap as narrow as this crystal's is often half the real one, or less."]}, "run_times": {"this_property": ["r²SCAN+rVV10 single point with electric field gradients (12 atoms, 242 k-points): 54 s on 4 vCPUs (Intel Xeon).", "r²SCAN+rVV10 single point (12 atoms, 242 k-points): 71 s on 4 vCPUs (Intel Xeon).", "Together these used 8.3 vCPU-minutes."]}}